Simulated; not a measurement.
{"formula": "SrZnZr2N4", "space_group": "Cmcm", "property": "Bader charges", "method": {"name": "r²SCAN, with Bader's analysis of the density", "program": "our DFT code", "known_error": "In our tests on over 100 crystals, our DFT code's and VASP's mean charges of an element differed by 0.01 e in the median, and by about 0.3 e at most, in perchlorates, where our DFT code's match a calculation with all the electrons."}, "notes": ["Sites are numbered by element in the order of the structure's list, and are given only where an element's atoms differ by 0.05 e or more.", "A Bader charge is not an oxidation state: in a salt it's usually smaller, and in an alloy it also counts how the atoms share the space.", "Our own script averages the atoms' charges, and gives any maximum of the density on a bond between two like atoms of a non-metal or metalloid to those atoms."], "values": {"mean_charges_e": {"Sr": 1.49, "Zn": 0.95, "Zr": 2.33, "N": -1.78}, "charges_of_unlike_sites_e": {"N1": -1.84, "N2": -1.75, "N3": -1.76}, "mean_basin_volumes_Å3": {"Sr": 16.2, "Zn": 9.5, "Zr": 11.1, "N": 14.6}}, "structure": {"cell": {"a": 3.337, "b": 11.156, "c": 11.393}, "sites": [["Sr", "4c", 0, 0.1013, 0.25], ["Zn", "4c", 0, 0.835, 0.25], ["Zr", "8f", 0, 0.366, 0.0504], ["N", "4a", 0, 0, 0], ["N", "4c", 0, 0.4302, 0.25], ["N", "8f", 0, 0.2589, 0.6032]], "relaxed_in": "r²SCAN", "starting_structure": "a calculated one from the Alexandria database"}, "ground_state": {"method": "r²SCAN", "program": "our DFT code", "energy_above_hull_meV_per_atom": 0, "magnetic_order": "none"}, "notes_on_the_results": {"notes": ["The remaining notes are on the crystal's structure and ground state.", "At its size, the gap in r²SCAN is typically 20 to 40% too narrow, by our tests, and can be under half the real one."]}, "run_times": {"this_property": ["Our DFT code, r²SCAN single point with Bader charges (16 atoms, 192 k-points): 27 s on 4 vCPUs (AMD EPYC)."]}}